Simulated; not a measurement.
{"formula": "Pr2O3", "space_group": "P-3m1", "property": "phonon spectrum", "method": {"name": "harmonic phonons by finite displacements in r²SCAN", "program": "Our DFT code for the forces and phonopy 4.13 for the interpolation, with our own scripts for the force constants and sums", "known_error": "In our tests of r²SCAN on insulators without moments, the highest optical frequency at Γ, without any longitudinal shift, was typically 1.3% from the measured one (91 crystals) and the entropy at 298 K 1.2% (62), with nine in ten within about 6 and 4%, but one soft polar mode was 30% too low."}, "notes": ["The force constants are from frozen waves at 14 distinct wavevectors, on a superlattice that is at least 18 Å across.", "The LO–TO splitting is from Born charges and ε∞ found by perturbation theory in our DFT code with r²SCAN.", "The optical frequencies at Γ are without the shift of the longitudinal modes.", "The sums over the modes are given whether or not the crystal survives to each temperature, and leave out anharmonicity and thermal expansion.", "The sums also lack the part of the 4f electrons that are held in the core.", "An instability between the calculated wavevectors could be missed, as could a weak one to a uniform strain.", "The Debye temperature is that of a Debye spectrum with the same mean frequency, and can lie far from the usual one, which rests on the sound waves.", "The dispersion's lines are in the reciprocal axes of the conventional cell, and run from Γ up to the wave that doubles the primitive cell. A point with * is interpolated, which is least sure for the lowest branches, and can make a real mode imaginary. At ζ = 0 the longitudinal modes have their shift for that direction.", "Our tests of these vibrations against measurement had no crystal with a partly filled 4f shell in the core.", "The remaining notes are on the crystal's structure and ground state.", "Pr is calculated as trivalent, with its 4f electrons held in the core, so their moment and levels are left out. Its PAW file is pslibrary's, regenerated with an added f projector that was set by agreement with VASP.", "Pr's filled 4f level can really lie above the anions' bands, and narrow the gap greatly.", "The gap in r²SCAN is usually too narrow, unless a real 4f level lies inside it."], "structure": {"cell": {"a": 3.895, "c": 6.086}, "sites": [["Pr", "2d", "1/3", "2/3", 0.2476], ["O", "1a", 0, 0, 0], ["O", "2d", "1/3", "2/3", 0.6453]], "relaxed_in": "r²SCAN", "starting_structure": "a calculated one from the Materials Project"}, "values": {"has_imaginary_modes": false, "highest_frequency_cm-1": 581, "optical_frequencies_at_gamma_cm-1": [106, 106, 199, 199, 201, 225, 417, 417, 424, 454, 454, 455], "highest_longitudinal_frequency_at_gamma_cm-1": 581, "frequencies_at_zone_boundary_cm-1": {"A": [63, 63, 93, 93, 103, 154, 200, 200, 408, 408, 418, 430, 460, 460, 525], "M": [76, 116, 118, 123, 168, 214, 220, 239, 307, 320, 373, 385, 453, 526, 538], "L": [78, 82, 113, 121, 148, 236, 238, 239, 274, 354, 370, 373, 454, 509, 555]}, "dispersion_cm-1": {"(ζ, 0, 0)": {"ζ = 0": [0, 0, 0, 106, 106, 199, 201, 225, 313, 417, 424, 453, 453, 455, 581], "ζ = 1/8*": [32, 36, 70, 108, 118, 196, 205, 236, 303, 392, 414, 420, 452, 500, 575], "ζ = 1/4*": [56, 70, 115, 116, 155, 186, 219, 258, 282, 342, 399, 406, 452, 519, 562], "ζ = 3/8*": [71, 97, 121, 129, 172, 202, 233, 233, 297, 323, 381, 392, 453, 523, 548], "ζ = 1/2": [76, 116, 118, 123, 168, 214, 220, 239, 307, 320, 373, 385, 453, 526, 538]}, "(ζ, ζ, 0)": {"ζ = 0": [0, 0, 0, 106, 106, 199, 201, 225, 313, 417, 424, 453, 453, 455, 581], "ζ = 1/6": [54, 84, 114, 145, 152, 182, 227, 268, 270, 333, 393, 401, 454, 521, 558], "ζ = 1/4*": [76, 102, 121, 163, 163, 193, 237, 242, 291, 331, 375, 379, 461, 521, 539], "ζ = 1/3": [82, 112, 112, 167, 167, 194, 237, 237, 298, 354, 354, 370, 470, 523, 523], "ζ = 1/2": [76, 116, 118, 123, 168, 214, 220, 239, 307, 320, 373, 385, 453, 526, 538]}, "(0, 0, ζ)": {"ζ = 0": [0, 0, 0, 106, 106, 199, 199, 201, 417, 417, 417, 424, 453, 453, 524], "ζ = 1/8*": [22, 22, 32, 104, 104, 196, 200, 200, 412, 412, 418, 425, 458, 458, 523], "ζ = 1/4*": [42, 42, 63, 100, 100, 182, 202, 202, 406, 406, 421, 425, 462, 462, 523], "ζ = 3/8*": [57, 57, 90, 95, 95, 165, 202, 202, 406, 406, 420, 428, 461, 461, 524], "ζ = 1/2": [63, 63, 93, 93, 103, 154, 200, 200, 408, 408, 418, 430, 460, 460, 525]}}, "density_of_states": {"bin_width_cm-1": 40, "percent_of_modes": [1, 7, 14, 8, 8, 12, 7, 3, 5, 11, 4, 7, 3, 9, 1]}, "mean_frequency_cm-1": 276, "mean_frequency_by_element_cm-1": {"Pr": 144, "O": 364}, "debye_temperature_of_the_mean_frequency_K": 529, "widest_gap_cm-1": 0, "zero_point_energy_meV_per_atom": 51.3, "vibrational_free_energy_meV_per_atom": {"50 K": 51, "100 K": 49, "200 K": 36, "298 K": 15, "600 K": -90, "1000 K": -285}, "vibrational_entropy_J_per_K_mol_atoms": {"50 K": 2.1, "100 K": 7.1, "200 K": 16.9, "298 K": 24.7, "600 K": 40.5, "1000 K": 52.9}, "isochoric_heat_capacity_J_per_K_mol_atoms": {"50 K": 4.4, "100 K": 10.4, "200 K": 17.8, "298 K": 21.0, "600 K": 23.8, "1000 K": 24.5}, "isochoric_specific_heat_at_298_K_J_per_g_K": 0.318, "mean_on_site_force_constant_N_per_m": {"Pr": 224, "O": 140}, "rms_displacement_along_one_axis_at_298_K_Å": {"Pr": 0.073, "O": 0.092}, "rms_displacement_along_one_axis_at_0_K_Å": {"Pr": 0.033, "O": 0.059}, "rms_displacement_by_axis_at_298_K_Å": {"Pr": {"c": 0.072, "perpendicular to c": 0.074}, "O": {"c": 0.093, "perpendicular to c": 0.091}}}, "measured": ["The measured heat capacity is 23.48 J/(K·mol of atoms), at 298.15 K (quoted by the CRC Handbook of Chemistry and Physics, 2000).", "The measured standard entropy is 30.54 J/(K·mol of atoms), at 298 K (assessed by Konings et al., Journal of Physical and Chemical Reference Data, 2014).", "A measured heat capacity is at constant pressure, and so tends to lie above one at constant volume. It also includes any share of the spins and of the conduction electrons.", "A measured entropy includes any share of the spins and of the conduction electrons, and what expansion adds, which a value at a fixed volume leaves out.", "Measured: heat capacity 28.06 cal/(mol K) (hexagonal, 298 K).", "Measured: heat capacity 117.4 J/(mol K) (298.15 K, evaluated compilation).", "Measured: highest zone-centre phonon 413 cm⁻¹ (single crystal, Raman spectroscopy).", "Measured: standard entropy 155.7 J/(mol K) (hexagonal, 298.15 K).", "Measured: standard entropy 152.7 J/(mol K), or 30.54 J/(K·mol of atoms) (298.15 K, low-temperature calorimetry).", "Measured: standard entropy 155.6 J/(mol K), or 31.12 J/(K·mol of atoms) (hexagonal, 298 K)."], "ground_state": {"method": "r²SCAN", "program": "our DFT code", "energy_above_hull_meV_per_atom": 0, "magnetic_order_without_4f_moments": "none"}, "notes_on_the_results": {"notes": ["The zone's boundary is listed only where a wave doubles the cell. The softest mode there has 93% of its kinetic energy on Pr, and moves the atoms mostly perpendicular to c. Pr moves furthest.", "The spectrum has no gap wider than 6 cm⁻¹."]}, "run_times": {"this_property": ["Our DFT code, r²SCAN single point, 36 runs: from 5 s (5 atoms, 144 k-points) to 19 s (15 atoms, 48 k-points) on 4 vCPUs (AMD EPYC), summing to 8.4 min.", "Our DFT code, r²SCAN single point, 41 runs (30 atoms, 24 k-points): 10 to 18 s each on 16 vCPUs (AMD EPYC), summing to 9.6 min.", "Our DFT code, r²SCAN DFPT permittivity and Born charges with their ground state (5 atoms, 144 k-points, 144-point k-mesh for the field's response in a reduced basis, 864-point k-mesh for the sum of the electric susceptibility): 60 s on 4 vCPUs (AMD EPYC).", "phonopy, phonon spectrum and thermal properties from given force constants (5 atoms): 3 s on 4 vCPUs (AMD EPYC).", "phonopy, phonon density of states from given force constants (5 atoms): 2 s on 4 vCPUs (AMD EPYC).", "phonopy, phonon dispersion from given force constants (5 atoms): 1 s on 4 vCPUs (AMD EPYC).", "Together these used 3.2 vCPU-hours."]}}